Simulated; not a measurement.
{"formula": "Ca5MoN5", "space_group": "Pbcm", "property": "relaxed structure and formation energy", "method": {"name": "r²SCAN", "program": "dft", "known_error": "On compounds other than oxides and halides in our tests, it missed measured formation enthalpies by 0.06 eV per atom and volumes by 1.6% on average. Its competing phases and elements may have used any of our builds. Put on one zero, their energies agreed within 0.13 meV per atom in nine of ten, but about one magnetic run in fifty ended in another state."}, "notes": ["A learned potential took the relaxation's first steps, and DFT finished it. No distortion of lower symmetry was looked for, except any that an order of spins or orbitals brings, so the crystal may be unstable against one.", "In our tests the cohesive energies of 22 transition metals missed by 0.4 eV per atom on average, and a compound carries its elements' errors in proportion.", "A label such as Ca1 counts that element's sites, in the structure's order.", "The formation energy is relative to fcc Ca, bcc Mo and N₂ molecules.", "Our list of phases has no other structure of this formula, so none was compared.", "r²SCAN can choose the wrong magnetic order, or give one to a crystal that really has none."], "values": {"formation_energy_eV_per_atom": -1.116, "energy_above_hull_meV_per_atom": 8, "cohesive_energy_eV_per_atom": 4.75, "band_gap_eV": 0.23, "gap_is_direct": false, "least_direct_gap_eV": 0.43, "density_g_per_cm3": 3.47, "volume_Å3_per_atom": 15.93, "magnetic_order": "antiferromagnetic", "kind_of_order_is_decided_in_this_method": true, "net_moment_μB_per_formula_unit": 0.0, "dimensions_of_bonding": 3, "is_polar": false, "nearest_neighbours_Å": {"Mo–N": 1.86, "Ca–N": 2.37}, "neighbours": {"Ca1": "4 N (2 at 2.43 and 2 at 2.55 Å) [CaN₄, with angles of 79, 90, 130 and 131°]", "Ca2": "5 N at 2.42 to 2.51 Å [distorted CaN₅ trigonal bipyramid]", "Ca3": "5 N (1 at 2.37, 2 at 2.57 and 2 at 2.61 Å)", "Ca4": "6 N at 2.41 to 2.92 Å", "Mo": "4 N (2 at 1.86 and 2 at 1.89 Å) [MoN₄ tetrahedron, angles 102 to 117°]", "N1, N3 and N4": "1 Mo at 1.86 to 1.89 Å and 5 Ca at 2.42 to 2.92 Å", "N2": "6 Ca (1 at 2.37, 2 at 2.41 and 3 at 2.43 Å)"}, "shortest_distances_of_other_pairs_Å": {"Ca–Mo": 3.19, "Ca–Ca": 3.27}, "lowest_mixture_of_other_formulas": [{"formula": "Ca3MoN4", "space_group": "Pmn2_1", "share_of_atoms": 0.727, "formation_energy_eV_per_atom": -1.209, "structure_is_from": "OQMD"}, {"formula": "Ca2N", "space_group": "R-3m", "share_of_atoms": 0.273, "formation_energy_eV_per_atom": -0.897, "structure_is_from": "the Materials Project"}], "energy_above_that_mixture_meV_per_atom": 8}, "structure": {"cell": {"a": 6.061, "b": 17.007, "c": 6.802}, "sites": [["Ca", "4c", 0.0259, 0.25, 0], ["Ca", "4d", 0.1909, 0.0856, 0.25], ["Ca", "4d", 0.4756, 0.7371, 0.25], ["Ca", "8e", 0.2739, 0.5754, 0.0063], ["Mo", "4d", 0.2888, 0.408, 0.25], ["N", "4d", -0.0267, 0.9651, 0.25], ["N", "4d", 0.1394, 0.6664, 0.25], ["N", "4d", 0.4999, 0.4873, 0.25], ["N", "8e", 0.3496, 0.1547, 0.5261]], "relaxed_in": "r²SCAN", "before_relaxation": {"source": "a guess, made by putting other elements into another crystal's structure, and relaxing or resizing it with learned potentials", "space_group": "Pbcm", "cell": {"a": 6.071, "b": 16.829, "c": 6.841}, "sites": [["Ca", "4c", 0.0405, 0.25, 0], ["Ca", "4d", 0.1904, 0.0828, 0.25], ["Ca", "4d", 0.4834, 0.737, 0.25], ["Ca", "8e", 0.2898, 0.5765, 0.008], ["Mo", "4d", 0.2812, 0.4066, 0.25], ["N", "4d", 0.0023, 0.9502, 0.25], ["N", "4d", 0.1366, 0.6716, 0.25], ["N", "4d", 0.4816, 0.4908, 0.25], ["N", "8e", 0.3581, 0.1557, 0.526]]}}, "notes_on_the_results": {"notes": ["The hull is built from a list of measured and predicted phases of these elements, in the same method. Most of those were relaxed by a learned potential and then loosely by DFT, which in a few left the potential's cell as it was. Unlike the crystal, the competing phases and elements weren't searched for opposed orders of spins that no one atom holds, which could lower some of them.", "Through its 4 to 6 N, each Ca shares a face with 0 to 1 Ca, edges with 4 to 9 Ca and 0 to 2 Mo, and corners with 3 to 10 Ca (Ca–N–Ca 89 to 176°) and 1 to 4 Mo. Through its 4 N, Mo shares edges with 5 Ca, and corners with 10 Ca.", "The relaxed crystal is itself among the listed phases, one built by analogy with a form of Ca₅VN₅.", "Each spin is spread over several atoms or lies between them. The spin density's absolute value adds up to 0.89 μB per formula unit, and the moments within atomic spheres, without their signs, to 0.16. The state that counts as parallel spins has a net moment of 1.00 μB per formula unit.", "The band gap is indirect, from the zone-boundary point k = (0, 0, 0.5) to Γ. The least direct gap lies at the zone-boundary point k = (0.5, 0, 0.5). Here k is in the reciprocal axes of the conventional cell.", "Another opposed order of its spins, which wasn't relaxed, may lie as low, and would have somewhat different moments and bands."]}, "run_times": {"relaxation_and_ground_state": ["The learned potential PET-MAD, first guess at the structure, which DFT may not use (44 atoms): 11 s on 4 vCPUs (AMD EPYC).", "r²SCAN single point, 14 runs: from 13 s (44 atoms, 50 k-points, light settings) to 72 s (44 atoms, 120 k-points, spin-polarised) on 16 vCPUs (AMD EPYC), summing to 9.5 min.", "r²SCAN relaxation, 2 runs (44 atoms, 60 k-points): 52 s (6 steps) and 87 s (spin-polarised, 8 steps) on 16 vCPUs (AMD EPYC).", "r²SCAN single point, 31 runs (spin-polarised): from 20 s (44 atoms, 30 k-points, light settings) to 4.1 min (44 atoms, 24 k-points, light settings) on 16 vCPUs (Intel Xeon), summing to 43 min.", "r²SCAN single point with band energies, 2 runs (44 atoms, 120 k-points, spin-polarised): 4.0 min (bands at 19 k-points) and 4.3 min (bands at 59 k-points) on 16 vCPUs (Intel Xeon).", "Together these used 17 vCPU-hours."]}}